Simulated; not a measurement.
{"formula": "K2NpI6", "space_group": "R-3", "property": "one free layer's structure and bands, and the energy to peel it off the crystal", "method": {"name": "r²SCAN+rVV10, with HSE06 for the gap that is marked so", "program": "dft", "known_error": "Layers with moments or a Hubbard U are all but untested against measurement, and in our tests of r²SCAN+rVV10 on others its exfoliation energies lay within the wide scatter of measurements for three crystals and 35% under the one measurement for a fourth, the gaps of 11 monolayers were on average a fifth narrower than tunnelling spectra give on a substrate (which itself narrows them), and the ionisation energies of three dichalcogenides were within 0.15 eV of the usual values on a substrate, so that with the narrow gaps their affinities came out 0.4 to 0.6 eV too large, while wide-gap BN's ionisation energy was 1.5 eV too small. Those tests were all without HSE06."}, "notes": ["The f electrons may fill other orbitals in each run in HSE06 or with spin–orbit coupling, which isn't checked, so those gaps are less sure.", "The layer's other figures leave out spin–orbit coupling.", "The free layer keeps the order of spins that it has within the crystal, though the crystal as a whole is antiferromagnetic, and no other was tried.", "The shortest contact between the crystal's layers is I–I.", "The layer was relaxed with about 14 Å of vacuum between its images, keeping its symmetry, and wasn't tested for distortions or unstable vibrations. Its cell is converged to about 0.3% by its stress, with any steps made between relaxations in fixed cells.", "The space group and the ground state are the bulk crystal's, as are the sizes of the errors in the later notes, though their warnings about the method hold for the layer too.", "The remaining notes are on the crystal's structure and ground state.", "A partly filled 5f shell has several states in r²SCAN, and a calculation can end in one that is up to 0.1 eV per atom above the lowest, with another gap and another ranking of the magnetic orders.", "The ground state's moments on neptunium are the spins alone, without the orbital moments that spin–orbit coupling brings. The real moments on neptunium, and their order, may be quite different, or they may vanish.", "r²SCAN puts the filled 5f levels of neptunium too high and the empty ones too low, so the real gap may be much wider than r²SCAN's, as it was by 1.5 to 2 eV in our tests of three dioxides.", "With spin–orbit coupling a gap in r²SCAN+rVV10 is usually too narrow, so it needn't be nearer the real one than the gap without.", "r²SCAN+rVV10 can choose the wrong magnetic order, or give one to a crystal that really has none."], "caution": "Some of these results are doubtful; see the notes after them.", "structure": {"free_layer": {"layer_group_in_its_standard_setting": "p-3", "cell": {"a": 8.235, "b": 8.235, "gamma": 120.0}, "columns": ["element", "x", "y", "height_Å", "moment_within_its_sphere_μB"], "atoms": [["K", 0.3333, 0.6667, -0.755, 0.0], ["K", 0.6667, 0.3333, 0.755, 0.0], ["Np", 0.0, 0.0, 0.0, -3.15], ["I", 0.327, 0.0723, -1.739, 0.04], ["I", 0.7453, 0.673, -1.739, 0.04], ["I", 0.9277, 0.2547, -1.739, 0.04], ["I", 0.0723, 0.7453, 1.739, 0.04], ["I", 0.2547, 0.327, 1.739, 0.04], ["I", 0.673, 0.9277, 1.739, 0.04]], "relaxed_in": "r²SCAN+rVV10"}, "bulk_crystal": {"cell": {"a": 8.281, "c": 19.811}, "sites": [["K", "6c", 0, 0, 0.2842], ["Np", "3a", 0, 0, 0], ["I", "18f", 0.0774, 0.3285, 0.0862]], "relaxed_in": "r²SCAN+rVV10", "starting_structure": "a calculated one, made by putting other elements into a structure from the Materials Project or the Crystallography Open Database and relaxing it with the learned potential PET-OMat"}}, "values": {"exfoliation_energy_meV_per_Å2": 10.7, "exfoliation_energy_meV_per_atom": 71, "layer_band_gap_eV": 1.5, "layer_gap_is_direct": true, "layer_valence_top_at": "M", "layer_conduction_bottom_at": "M", "layer_band_gap_hse06_eV": 2.4, "layer_band_gap_with_spin_orbit_eV": 1.37, "layer_ionisation_energy_eV": 6.65, "layer_electron_affinity_eV": 5.15, "layer_magnetic_order": "ferromagnetic", "layer_net_moment_μB_per_formula_unit": 3.0, "layer_thickness_between_outermost_nuclei_Å": 3.48, "layer_strain_when_freed_percent": -0.6, "layer_spacing_in_the_crystal_Å": 6.6, "shortest_contact_between_layers_Å": 4.07}, "ground_state": {"method": "r²SCAN+rVV10", "program": "dft", "energy_above_hull_meV_per_atom": 22, "magnetic_order": "antiferromagnetic"}, "notes_on_the_results": {"notes": ["Where the edges lie is less sure than the gap, since other valleys may come close.", "In HSE06, by the DFT code, at the same positions and without spin–orbit coupling, the layer's gap is 2.40 eV. The crystal's gap in HSE06 is 2.38 eV.", "In the DFT code's r²SCAN+rVV10, the layer's gap is 1.37 eV with spin–orbit coupling and 1.50 eV without. The run with the coupling was started with the spins along the layer's normal.", "The free layer was relaxed, and its bands calculated, starting from the f orbitals that Np fills in the crystal. No f orbital's occupation in the relaxed layer differs from the crystal's by more than 0.03 electrons, once any turn of the ion's bonds is allowed for. Such a filling can distort the layer slightly from the symmetry that is given. Some of the runs have a Hubbard U of 10⁻⁶ eV, which only makes the DFT code report those occupations.", "The remaining notes are on the crystal's structure and ground state.", "The crystal's relaxation moved far from the starting structure.", "The crystal lies 22 meV per atom above another structure of this formula, one from Alexandria in space group P2_1/c.", "The spins lie 8.2 Å or more apart and hardly couple, so they would be paramagnetic at all but the lowest temperatures.", "The ground state's band edges weren't searched for again with spin–orbit coupling, so its gap with that may be too wide."]}, "run_times": {"this_property": ["r²SCAN+rVV10 single point, 11 runs (spin-polarised): from 37 s (9 atoms, 9 k-points, cell with vacuum) to 14 min (18 atoms, 18 k-points) on 16 vCPUs, summing to 39 min.", "r²SCAN+rVV10 relaxation in a fixed cell, 3 runs (9 atoms, 9 k-points, spin-polarised, cell with vacuum): from 2.7 min to 3.9 min (both of those: 6 steps) on 16 vCPUs (Intel Xeon), summing to 10 min.", "r²SCAN+rVV10 single point with band energies, 7 runs (9 atoms, 9 k-points, spin-polarised, cell with vacuum): from 33 s (bands at 14 k-points) to 2.9 min (bands at 89 k-points) on 16 vCPUs (Intel Xeon), summing to 10 min.", "HSE06 single point with band energies, 4 runs (spin-polarised): from 5.1 min (9 atoms, 9 k-points, bands at 4 k-points, cell with vacuum) to 8.7 min (18 atoms, 16 k-points, bands at 2 k-points) on 32 vCPUs, summing to 26 min.", "PBEsol+U single point, 2 runs (9 atoms, 4 k-points, spin-polarised, cell with vacuum): 8 to 16 s each on 16 vCPUs (Intel Xeon).", "PBEsol+U single point, 3 runs (18 atoms, 4 k-points, spin-polarised): 25 s to 3.4 min each on 4 vCPUs (AMD EPYC), summing to 4.7 min.", "PBEsol+U search for the lowest filling of the orbitals (9 atoms, 4 k-points, spin-polarised, cell with vacuum, light settings): 5.1 min on 16 vCPUs (Intel Xeon).", "PBEsol+U search for the lowest filling of the orbitals (18 atoms, 4 k-points, spin-polarised, light settings): 3.5 min on 4 vCPUs (AMD EPYC).", "r²SCAN+rVV10+SOC single point with band energies, 2 runs (9 atoms, 9 k-points, cell with vacuum): 7.4 min (bands at 14 k-points) and 18 min (with a search for the band edges over many further k-points) on 16 vCPUs (Intel Xeon).", "Together these used 38 vCPU-hours."]}}